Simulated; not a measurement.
{"material": "amorphous Sm₀.₆Hf₀.₄O₁.₇ on 4H-SiC", "family": "amorphous insulators on GaN and silicon carbide", "design": {"channel": "4H-SiC", "host": "Sm", "guest": "Hf", "share": 0.4, "nitrogen": 0}, "what": "one periodic stack of partly crystallised Sm₀.₆Hf₀.₄O₁.₇ and 4H-SiC(0001), with two interfaces", "formula": "Hf13Sm20C120H24O68Si120", "method": "Quenched from the melt with the learned potential PET-MAD, and partly relaxed in r²SCAN (our DFT code) with the channel's inner planes held. The barriers use this stack's line-up, HSE06 edges for the channel, and dielectric-dependent PBE0 edges for the vibrating glass. The channel is two mirrored halves, whose backs are capped with hydrogen and face each other across a gap.", "check_against_measurements": {"summary": "Barriers for holes were compared with 18 photoemission values from three groups, mostly of simple oxides on GaN. A change of insulator within one group's values was 0.63 eV off, against 1.03 eV for predicting no change, but among the metal oxides alone it was hardly better than predicting no change. Barriers for electrons failed the same check (1.6 eV off, no better than no change), and oxynitrides, the interface's own dipole and the other properties are unchecked.", "properties": {"barrier for holes": {"bar": "missed, with an error in a change of 0.63 eV, where 0.5 was allowed and predicting no change gives 1.03", "least_change_taken_as_resolved": "0.65 eV"}}, "failed": {"barrier for electrons": "an error in a change of 1.63 eV, against a bar of 0.50 and 1.60 for predicting no change"}}, "known_limit": "Against 12 measured cases on GaN and SiC, ten of this method's conduction edges were within about 0.8 eV, as often high as low. MgO's was about 3 eV too low, and that of an oxide of Al and Ti 1.5 eV too high. So a change in the barrier for electrons between insulators was no better than predicting none. Where our DFT code holds a lanthanide's 4f shell in the core, it uses pslibrary's PAW files with an added f projector. That projector was set by agreement with VASP, so a repeat in VASP isn't wholly independent.", "caveats": ["The learned potential treated Sm as Y. DFT has Sm with its 4f shell in the core, so the edges leave out any 4f levels.", "By our own rule, a cell is partly crystallised if its cations' strongest Bragg peak is over half a perfect crystal's. Glassy ones have 0.15 to 0.4 of it, and some lie between.", "The hybrid's gaps of these glasses can miss those of real films by about 2 eV either way. Silica's is 9.9 eV against a measured 8.9 (Afanas'ev and Stesmans, 2000), and MgO's barriers on GaN are 2.3 eV for holes and 0.1 for electrons, against a measured 1.2 and 2.8 (Supardan and colleagues, 2019)."], "quench_ps": 13.8, "partly_crystallised": true, "strongest_bragg_peak_of_the_cations": 0.574, "barriers_ev": {"electrons": 0.372, "holes": 2.357}, "r2scan_gap_at_one_k_point_ev": 2.378, "largest_force_left_ev_angstrom": 0.19, "structure_from_learned_potential": {"lattice_angstrom": [[9.228, 5.328, 0.0], [-9.228, 5.328, 0.0], [0.0, 0.0, 44.805]], "sites_fractional": [["Si", 0.9993, 0.5025, 0.613], ["Si", 0.1646, 0.838, 0.6108], ["Si", 0.9917, 0.9947, 0.6109], ["Si", 0.1688, 0.3413, 0.6116], ["Si", 0.3312, 0.6734, 0.6118], ["Si", 0.3335, 0.1725, 0.6118], ["Si", 0.4993, 0.5026, 0.611], ["Si", 0.6616, 0.8405, 0.611], ["Si", 0.4946, 0.0031, 0.6137], ["Si", 0.6655, 0.3356, 0.6125], ["Si", 0.8323, 0.667, 0.6115], ["Si", 0.8338, 0.1696, 0.6137], ["C", 0.164, 0.6701, 0.5977], ["C", 0.3319, 0.0048, 0.5979], ["C", 0.1629, 0.1676, 0.599], ["C", 0.3344, 0.5057, 0.5974], ["C", 0.4965, 0.839, 0.5976], ["C", 0.4995, 0.3362, 0.5973], ["C", 0.6662, 0.6715, 0.5984], ["C", 0.8308, 0.0035, 0.5973], ["C", 0.6655, 0.1678, 0.5994], ["C", 0.8318, 0.5009, 0.5981], ["C", 0.9969, 0.8328, 0.5968], ["C", 0.9992, 0.3357, 0.5985], ["Si", 0.166, 0.667, 0.5557], ["Si", 0.3336, 0.0009, 0.5556], ["Si", 0.1659, 0.1667, 0.5559], ["Si", 0.3334, 0.501, 0.5554], ["Si", 0.4993, 0.8347, 0.5556], ["Si", 0.4999, 0.3336, 0.5554], ["Si", 0.6666, 0.6675, 0.5557], ["Si", 0.8328, 0.001, 0.5554], ["Si", 0.6665, 0.1666, 0.5564], ["Si", 0.8332, 0.5, 0.5558], ["Si", 0.9993, 0.8328, 0.5551], ["Si", 0.9995, 0.3335, 0.556], ["C", 0.1667, 0.5, 0.5415], ["C", 0.3333, 0.8333, 0.5415], ["C", 0.1667, 1.0, 0.5415], ["C", 0.3333, 0.3333, 0.5415], ["C", 0.5, 0.6667, 0.5415], ["C", 0.5, 0.1667, 0.5415], ["C", 0.6667, 0.5, 0.5415], ["C", 0.8333, 0.8333, 0.5415], ["C", 0.6667, 1.0, 0.5415], ["C", 0.8333, 0.3333, 0.5415], ["C", 0.0, 0.6667, 0.5415], ["C", 0.0, 0.1667, 0.5415], ["Si", 0.1667, 0.5, 0.4992], ["Si", 0.3333, 0.8333, 0.4992], ["Si", 0.1667, 1.0, 0.4992], ["Si", 0.3333, 0.3333, 0.4992], ["Si", 0.5, 0.6667, 0.4992], ["Si", 0.5, 0.1667, 0.4992], ["Si", 0.6667, 0.5, 0.4992], ["Si", 0.8333, 0.8333, 0.4992], ["Si", 0.6667, 1.0, 0.4992], ["Si", 0.8333, 0.3333, 0.4992], ["Si", 0.0, 0.6667, 0.4992], ["Si", 0.0, 0.1667, 0.4992], ["C", 0.1667, 0.6667, 0.4852], ["C", 0.3333, 0.0, 0.4852], ["C", 0.1667, 0.1667, 0.4852], ["C", 0.3333, 0.5, 0.4852], ["C", 0.5, 0.8333, 0.4852], ["C", 0.5, 0.3333, 0.4852], ["C", 0.6667, 0.6667, 0.4852], ["C", 0.8333, 0.0, 0.4852], ["C", 0.6667, 0.1667, 0.4852], ["C", 0.8333, 0.5, 0.4852], ["C", 0.0, 0.8333, 0.4852], ["C", 0.0, 0.3333, 0.4852], ["Si", 0.1667, 0.6667, 0.443], ["Si", 0.3333, 0.0, 0.443], ["Si", 0.1667, 0.1667, 0.443], ["Si", 0.3333, 0.5, 0.443], ["Si", 0.5, 0.8333, 0.443], ["Si", 0.5, 0.3333, 0.443], ["Si", 0.6667, 0.6667, 0.443], ["Si", 0.8333, 0.0, 0.443], ["Si", 0.6667, 0.1667, 0.443], ["Si", 0.8333, 0.5, 0.443], ["Si", 0.0, 0.8333, 0.443], ["Si", 0.0, 0.3333, 0.443], ["C", 1.0, 0.5, 0.4291], ["C", 0.1667, 0.8333, 0.4291], ["C", 0.0, 0.0, 0.4291], ["C", 0.1667, 0.3333, 0.4291], ["C", 0.3333, 0.6667, 0.4291], ["C", 0.3333, 0.1667, 0.4291], ["C", 0.5, 0.5, 0.4291], ["C", 0.6667, 0.8333, 0.4291], ["C", 0.5, 1.0, 0.4291], ["C", 0.6667, 0.3333, 0.4291], ["C", 0.8333, 0.6667, 0.4291], ["C", 0.8333, 0.1667, 0.4291], ["Si", 1.0, 0.5, 0.3868], ["Si", 0.1667, 0.8333, 0.3868], ["Si", 0.0, 0.0, 0.3868], ["Si", 0.1667, 0.3333, 0.3868], ["Si", 0.3333, 0.6667, 0.3868], ["Si", 0.3333, 0.1667, 0.3868], ["Si", 0.5, 0.5, 0.3868], ["Si", 0.6667, 0.8333, 0.3868], ["Si", 0.5, 1.0, 0.3868], ["Si", 0.6667, 0.3333, 0.3868], ["Si", 0.8333, 0.6667, 0.3868], ["Si", 0.8333, 0.1667, 0.3868], ["C", 0.1667, 0.6667, 0.3728], ["C", 0.3333, 0.0, 0.3728], ["C", 0.1667, 0.1667, 0.3728], ["C", 0.3333, 0.5, 0.3728], ["C", 0.5, 0.8333, 0.3728], ["C", 0.5, 0.3333, 0.3728], ["C", 0.6667, 0.6667, 0.3728], ["C", 0.8333, 0.0, 0.3728], ["C", 0.6667, 0.1667, 0.3728], ["C", 0.8333, 0.5, 0.3728], ["C", 0.0, 0.8333, 0.3728], ["C", 0.0, 0.3333, 0.3728], ["H", 0.1667, 0.6667, 0.3489], ["H", 0.3333, 0.0, 0.3489], ["H", 0.1667, 0.1667, 0.3489], ["H", 0.3333, 0.5, 0.3489], ["H", 0.5, 0.8333, 0.3489], ["H", 0.5, 0.3333, 0.3489], ["H", 0.6667, 0.6667, 0.3489], ["H", 0.8333, 0.0, 0.3489], ["H", 0.6667, 0.1667, 0.3489], ["H", 0.8333, 0.5, 0.3489], ["H", 0.0, 0.8333, 0.3489], ["H", 0.0, 0.3333, 0.3489], ["Si", 0.0038, 0.5027, 0.9995], ["Si", 0.1691, 0.8329, 0.0004], ["Si", 0.0108, 0.0004, 0.0007], ["Si", 0.1677, 0.3358, 0.0015], ["Si", 0.3411, 0.6669, 0.0001], ["Si", 0.3358, 0.1648, 0.9999], ["Si", 0.4984, 0.4939, 0.0003], ["Si", 0.6715, 0.8351, 0.0005], ["Si", 0.5049, 0.9994, 0.9977], ["Si", 0.6722, 0.3364, 0.9972], ["Si", 0.8365, 0.6696, 0.0001], ["Si", 0.8376, 0.1677, 0.999], ["C", 0.1715, 0.6668, 0.0134], ["C", 0.3374, 0.9996, 0.0132], ["C", 0.1716, 0.1697, 0.0144], ["C", 0.3356, 0.4993, 0.0148], ["C", 0.5048, 0.8353, 0.014], ["C", 0.5032, 0.3308, 0.0134], ["C", 0.6657, 0.6645, 0.0137], ["C", 0.8407, 0.0021, 0.0132], ["C", 0.6704, 0.1676, 0.0122], ["C", 0.8373, 0.5018, 0.0135], ["C", 0.0038, 0.8334, 0.015], ["C", 0.0006, 0.3348, 0.0139], ["Si", 0.1672, 0.6666, 0.0559], ["Si", 0.3345, 0.0001, 0.0558], ["Si", 0.1676, 0.1672, 0.0564], ["Si", 0.3339, 0.5, 0.0566], ["Si", 0.5007, 0.834, 0.056], ["Si", 0.5008, 0.3328, 0.0558], ["Si", 0.666, 0.666, 0.056], ["Si", 0.8346, 0.0006, 0.0559], ["Si", 0.6672, 0.1669, 0.0552], ["Si", 0.8339, 0.5, 0.0557], ["Si", 0.0006, 0.8332, 0.0566], ["Si", 0.9994, 0.3335, 0.0562], ["C", 0.1667, 0.5, 0.0701], ["C", 0.3333, 0.8333, 0.0701], ["C", 0.1667, 1.0, 0.0701], ["C", 0.3333, 0.3333, 0.0701], ["C", 0.5, 0.6667, 0.0701], ["C", 0.5, 0.1667, 0.0701], ["C", 0.6667, 0.5, 0.0701], ["C", 0.8333, 0.8333, 0.0701], ["C", 0.6667, 1.0, 0.0701], ["C", 0.8333, 0.3333, 0.0701], ["C", 0.0, 0.6667, 0.0701], ["C", 0.0, 0.1667, 0.0701], ["Si", 0.1667, 0.5, 0.1124], ["Si", 0.3333, 0.8333, 0.1124], ["Si", 0.1667, 1.0, 0.1124], ["Si", 0.3333, 0.3333, 0.1124], ["Si", 0.5, 0.6667, 0.1124], ["Si", 0.5, 0.1667, 0.1124], ["Si", 0.6667, 0.5, 0.1124], ["Si", 0.8333, 0.8333, 0.1124], ["Si", 0.6667, 1.0, 0.1124], ["Si", 0.8333, 0.3333, 0.1124], ["Si", 0.0, 0.6667, 0.1124], ["Si", 0.0, 0.1667, 0.1124], ["C", 0.1667, 0.6667, 0.1265], ["C", 0.3333, 0.0, 0.1265], ["C", 0.1667, 0.1667, 0.1265], ["C", 0.3333, 0.5, 0.1265], ["C", 0.5, 0.8333, 0.1265], ["C", 0.5, 0.3333, 0.1265], ["C", 0.6667, 0.6667, 0.1265], ["C", 0.8333, 0.0, 0.1265], ["C", 0.6667, 0.1667, 0.1265], ["C", 0.8333, 0.5, 0.1265], ["C", 0.0, 0.8333, 0.1265], ["C", 0.0, 0.3333, 0.1265], ["Si", 0.1667, 0.6667, 0.1686], ["Si", 0.3333, 0.0, 0.1686], ["Si", 0.1667, 0.1667, 0.1686], ["Si", 0.3333, 0.5, 0.1686], ["Si", 0.5, 0.8333, 0.1686], ["Si", 0.5, 0.3333, 0.1686], ["Si", 0.6667, 0.6667, 0.1686], ["Si", 0.8333, 0.0, 0.1686], ["Si", 0.6667, 0.1667, 0.1686], ["Si", 0.8333, 0.5, 0.1686], ["Si", 0.0, 0.8333, 0.1686], ["Si", 0.0, 0.3333, 0.1686], ["C", 1.0, 0.5, 0.1825], ["C", 0.1667, 0.8333, 0.1825], ["C", 0.0, 0.0, 0.1825], ["C", 0.1667, 0.3333, 0.1825], ["C", 0.3333, 0.6667, 0.1825], ["C", 0.3333, 0.1667, 0.1825], ["C", 0.5, 0.5, 0.1825], ["C", 0.6667, 0.8333, 0.1825], ["C", 0.5, 1.0, 0.1825], ["C", 0.6667, 0.3333, 0.1825], ["C", 0.8333, 0.6667, 0.1825], ["C", 0.8333, 0.1667, 0.1825], ["Si", 1.0, 0.5, 0.2248], ["Si", 0.1667, 0.8333, 0.2248], ["Si", 0.0, 0.0, 0.2248], ["Si", 0.1667, 0.3333, 0.2248], ["Si", 0.3333, 0.6667, 0.2248], ["Si", 0.3333, 0.1667, 0.2248], ["Si", 0.5, 0.5, 0.2248], ["Si", 0.6667, 0.8333, 0.2248], ["Si", 0.5, 1.0, 0.2248], ["Si", 0.6667, 0.3333, 0.2248], ["Si", 0.8333, 0.6667, 0.2248], ["Si", 0.8333, 0.1667, 0.2248], ["C", 0.1667, 0.6667, 0.2389], ["C", 0.3333, 0.0, 0.2389], ["C", 0.1667, 0.1667, 0.2389], ["C", 0.3333, 0.5, 0.2389], ["C", 0.5, 0.8333, 0.2389], ["C", 0.5, 0.3333, 0.2389], ["C", 0.6667, 0.6667, 0.2389], ["C", 0.8333, 0.0, 0.2389], ["C", 0.6667, 0.1667, 0.2389], ["C", 0.8333, 0.5, 0.2389], ["C", 0.0, 0.8333, 0.2389], ["C", 0.0, 0.3333, 0.2389], ["H", 0.1667, 0.6667, 0.2627], ["H", 0.3333, 0.0, 0.2627], ["H", 0.1667, 0.1667, 0.2627], ["H", 0.3333, 0.5, 0.2627], ["H", 0.5, 0.8333, 0.2627], ["H", 0.5, 0.3333, 0.2627], ["H", 0.6667, 0.6667, 0.2627], ["H", 0.8333, 0.0, 0.2627], ["H", 0.6667, 0.1667, 0.2627], ["H", 0.8333, 0.5, 0.2627], ["H", 0.0, 0.8333, 0.2627], ["H", 0.0, 0.3333, 0.2627], ["Sm", 0.0405, 0.1673, 0.675], ["O", 0.0604, 0.2758, 0.7171], ["O", 0.657, 0.3392, 0.6488], ["O", 0.1616, 0.8528, 0.6476], ["O", 0.8373, 0.6818, 0.9645], ["O", 0.2775, 0.1609, 0.9077], ["O", 0.6596, 0.8547, 0.6477], ["Sm", 0.0296, 0.9106, 0.81], ["O", 0.6822, 0.3512, 0.9615], ["O", 0.0006, 0.5083, 0.649], ["O", 0.7124, 0.1481, 0.8003], ["O", 0.391, 0.4616, 0.9061], ["Sm", 0.0123, 0.5237, 0.8724], ["O", 0.977, 0.5631, 0.7243], ["Hf", 0.1778, 0.5258, 0.8058], ["O", 0.5425, 0.3897, 0.8201], ["Hf", 0.5381, 0.6991, 0.7371], ["O", 0.8855, 0.7535, 0.7078], ["O", 0.7052, 0.9315, 0.9014], ["O", 0.5917, 0.6768, 0.6957], ["Hf", 0.9881, 0.3403, 0.9322], ["O", 0.1667, 0.8321, 0.9639], ["O", 0.1485, 0.4928, 0.9039], ["Sm", 0.5462, 0.6667, 0.9332], ["O", 0.8515, 0.3555, 0.9041], ["O", 0.4092, 0.2777, 0.7655], ["Sm", 0.5316, 0.9793, 0.9154], ["O", 0.2231, 0.6132, 0.8475], ["O", 0.8389, 0.1643, 0.6508], ["Sm", 0.9353, 0.1704, 0.8046], ["O", 0.6813, 0.8437, 0.964], ["Sm", 0.253, 0.3475, 0.7459], ["O", 0.9529, 0.414, 0.8263], ["Sm", 0.3015, 0.8005, 0.7451], ["O", 0.4559, 0.0353, 0.7602], ["O", 0.3273, 0.5886, 0.73], ["Sm", 0.0161, 0.6665, 0.6791], ["O", 0.1468, 0.0569, 0.7014], ["Hf", 0.3, 0.3126, 0.9374], ["O", 0.821, 0.7233, 0.8275], ["Sm", 0.6516, 0.0354, 0.6831], ["O", 0.3697, 0.3708, 0.703], ["Sm", 0.7297, 0.3515, 0.812], ["O", 0.4164, 0.7348, 0.9042], ["Hf", 0.1685, 0.9695, 0.93], ["O", 0.9663, 0.8011, 0.7655], ["O", 0.223, 0.8319, 0.704], ["Sm", 0.8708, 0.9934, 0.9349], ["O", 0.3536, 0.6635, 0.9639], ["O", 0.3416, 0.4776, 0.7919], ["Hf", 0.5498, 0.2444, 0.742], ["O", 0.5393, 0.6714, 0.8517], ["O", 0.8343, 0.9816, 0.6991], ["Sm", 0.979, 0.9787, 0.7372], ["O", 0.1631, 0.3409, 0.9645], ["O", 0.9411, 0.0233, 0.8392], ["O", 0.0523, 0.2093, 0.9143], ["O", 0.4673, 0.1607, 0.7006], ["Sm", 0.8049, 0.5348, 0.9299], ["Hf", 0.3514, 0.568, 0.8733], ["Sm", 0.5949, 0.6236, 0.8077], ["O", 0.7068, 0.1724, 0.7293], ["O", 0.5426, 0.7989, 0.7779], ["O", 0.8368, 0.673, 0.6487], ["O", 0.7067, 0.6463, 0.9062], ["O", 0.012, 0.5031, 0.9619], ["O", 0.4821, 0.0045, 0.6507], ["Hf", 0.3268, 0.2738, 0.8101], ["O", 0.6617, 0.4335, 0.7136], ["Hf", 0.7825, 0.8031, 0.6741], ["Hf", 0.6363, 0.009, 0.7643], ["O", 0.3059, 0.9179, 0.9115], ["O", 0.1813, 0.3548, 0.6482], ["Sm", 0.1282, 0.1442, 0.8719], ["O", 0.3215, 0.1593, 0.9629], ["O", 0.0586, 0.365, 0.7757], ["O", 0.8533, 0.1715, 0.9615], ["O", 0.4756, 0.4732, 0.9633], ["Hf", 0.2812, 0.0094, 0.6794], ["Hf", 0.5252, 0.3594, 0.6782], ["O", 0.7495, 0.4052, 0.7661], ["O", 0.8376, 0.0323, 0.7653], ["Sm", 0.7757, 0.8043, 0.8709], ["Sm", 0.3488, 0.5388, 0.6775], ["O", 0.6559, 0.627, 0.7592], ["O", 0.5098, 0.9939, 0.9615], ["O", 0.1916, 0.6867, 0.7847], ["O", 0.9679, 0.9707, 0.6472], ["O", 0.2335, 0.0867, 0.8329], ["O", 0.0165, 0.666, 0.9061], ["Sm", 0.2143, 0.6957, 0.9317], ["Sm", 0.9267, 0.3505, 0.7374], ["O", 0.0007, 0.9356, 0.9017], ["O", 0.341, 0.1815, 0.649], ["O", 0.2392, 0.3517, 0.8442], ["O", 0.035, 0.9997, 0.9643], ["O", 0.5399, 0.8832, 0.7237], ["Hf", 0.8277, 0.6107, 0.7425], ["O", 0.1217, 0.1365, 0.7822], ["O", 0.4988, 0.4956, 0.6481], ["O", 0.3313, 0.6797, 0.6477]]}, "structure_after_r2scan": {"lattice_angstrom": [[9.228, 5.328, 0.0], [-9.228, 5.328, 0.0], [0.0, 0.0, 44.805]], "sites_fractional": [["Si", 0.9977, 0.4977, 0.6118], ["Si", 0.1638, 0.835, 0.6096], ["Si", 0.9892, 0.9898, 0.6103], ["Si", 0.1682, 0.3408, 0.611], ["Si", 0.3294, 0.6722, 0.6107], ["Si", 0.3313, 0.1681, 0.6116], ["Si", 0.4994, 0.4999, 0.6106], ["Si", 0.6607, 0.8362, 0.6106], ["Si", 0.495, 0.0003, 0.6125], ["Si", 0.6649, 0.3326, 0.6121], ["Si", 0.8322, 0.6641, 0.6106], ["Si", 0.8357, 0.1674, 0.6131], ["C", 0.1619, 0.6669, 0.5968], ["C", 0.3317, 0.0024, 0.5974], ["C", 0.1615, 0.1652, 0.5992], ["C", 0.335, 0.5047, 0.5972], ["C", 0.4968, 0.8366, 0.597], ["C", 0.498, 0.3327, 0.5973], ["C", 0.6658, 0.6686, 0.598], ["C", 0.8294, 0.9999, 0.597], ["C", 0.6661, 0.1659, 0.5991], ["C", 0.8305, 0.4977, 0.5976], ["C", 0.9966, 0.8301, 0.5961], ["C", 0.999, 0.3331, 0.5975], ["Si", 0.1655, 0.6664, 0.5552], ["Si", 0.3336, 0.0006, 0.5553], ["Si", 0.1655, 0.1662, 0.5559], ["Si", 0.3337, 0.501, 0.5553], ["Si", 0.4996, 0.8343, 0.5553], ["Si", 0.4996, 0.3329, 0.5554], ["Si", 0.6666, 0.6671, 0.5555], ["Si", 0.8324, 0.0003, 0.5553], ["Si", 0.6668, 0.1663, 0.5562], ["Si", 0.8329, 0.4994, 0.5556], ["Si", 0.9992, 0.8323, 0.5547], ["Si", 0.9994, 0.333, 0.5556], ["C", 0.1667, 0.5, 0.5415], ["C", 0.3333, 0.8333, 0.5415], ["C", 0.1667, 1.0, 0.5415], ["C", 0.3333, 0.3333, 0.5415], ["C", 0.5, 0.6667, 0.5415], ["C", 0.5, 0.1667, 0.5415], ["C", 0.6667, 0.5, 0.5415], ["C", 0.8333, 0.8333, 0.5415], ["C", 0.6667, 1.0, 0.5415], ["C", 0.8333, 0.3333, 0.5415], ["C", 0.0, 0.6667, 0.5415], ["C", 0.0, 0.1667, 0.5415], ["Si", 0.1667, 0.5, 0.4992], ["Si", 0.3333, 0.8333, 0.4992], ["Si", 0.1667, 1.0, 0.4992], ["Si", 0.3333, 0.3333, 0.4992], ["Si", 0.5, 0.6667, 0.4992], ["Si", 0.5, 0.1667, 0.4992], ["Si", 0.6667, 0.5, 0.4992], ["Si", 0.8333, 0.8333, 0.4992], ["Si", 0.6667, 1.0, 0.4992], ["Si", 0.8333, 0.3333, 0.4992], ["Si", 0.0, 0.6667, 0.4992], ["Si", 0.0, 0.1667, 0.4992], ["C", 0.1667, 0.6667, 0.4852], ["C", 0.3333, 0.0, 0.4852], ["C", 0.1667, 0.1667, 0.4852], ["C", 0.3333, 0.5, 0.4852], ["C", 0.5, 0.8333, 0.4852], ["C", 0.5, 0.3333, 0.4852], ["C", 0.6667, 0.6667, 0.4852], ["C", 0.8333, 0.0, 0.4852], ["C", 0.6667, 0.1667, 0.4852], ["C", 0.8333, 0.5, 0.4852], ["C", 0.0, 0.8333, 0.4852], ["C", 0.0, 0.3333, 0.4852], ["Si", 0.1667, 0.6667, 0.443], ["Si", 0.3333, 0.0, 0.443], ["Si", 0.1667, 0.1667, 0.443], ["Si", 0.3333, 0.5, 0.443], ["Si", 0.5, 0.8333, 0.443], ["Si", 0.5, 0.3333, 0.443], ["Si", 0.6667, 0.6667, 0.443], ["Si", 0.8333, 0.0, 0.443], ["Si", 0.6667, 0.1667, 0.443], ["Si", 0.8333, 0.5, 0.443], ["Si", 0.0, 0.8333, 0.443], ["Si", 0.0, 0.3333, 0.443], ["C", 1.0, 0.5, 0.4291], ["C", 0.1667, 0.8333, 0.4291], ["C", 0.0, 0.0, 0.4291], ["C", 0.1667, 0.3333, 0.4291], ["C", 0.3333, 0.6667, 0.4291], ["C", 0.3333, 0.1667, 0.4291], ["C", 0.5, 0.5, 0.4291], ["C", 0.6667, 0.8333, 0.4291], ["C", 0.5, 1.0, 0.4291], ["C", 0.6667, 0.3333, 0.4291], ["C", 0.8333, 0.6667, 0.4291], ["C", 0.8333, 0.1667, 0.4291], ["Si", 1.0, 0.5, 0.3868], ["Si", 0.1667, 0.8333, 0.3868], ["Si", 0.0, 0.0, 0.3868], ["Si", 0.1667, 0.3333, 0.3868], ["Si", 0.3333, 0.6667, 0.3868], ["Si", 0.3333, 0.1667, 0.3868], ["Si", 0.5, 0.5, 0.3868], ["Si", 0.6667, 0.8333, 0.3868], ["Si", 0.5, 1.0, 0.3868], ["Si", 0.6667, 0.3333, 0.3868], ["Si", 0.8333, 0.6667, 0.3868], ["Si", 0.8333, 0.1667, 0.3868], ["C", 0.1667, 0.6667, 0.3728], ["C", 0.3333, 0.0, 0.3728], ["C", 0.1667, 0.1667, 0.3728], ["C", 0.3333, 0.5, 0.3728], ["C", 0.5, 0.8333, 0.3728], ["C", 0.5, 0.3333, 0.3728], ["C", 0.6667, 0.6667, 0.3728], ["C", 0.8333, 0.0, 0.3728], ["C", 0.6667, 0.1667, 0.3728], ["C", 0.8333, 0.5, 0.3728], ["C", 0.0, 0.8333, 0.3728], ["C", 0.0, 0.3333, 0.3728], ["H", 0.1667, 0.6667, 0.3489], ["H", 0.3333, 0.0, 0.3489], ["H", 0.1667, 0.1667, 0.3489], ["H", 0.3333, 0.5, 0.3489], ["H", 0.5, 0.8333, 0.3489], ["H", 0.5, 0.3333, 0.3489], ["H", 0.6667, 0.6667, 0.3489], ["H", 0.8333, 0.0, 0.3489], ["H", 0.6667, 0.1667, 0.3489], ["H", 0.8333, 0.5, 0.3489], ["H", 0.0, 0.8333, 0.3489], ["H", 0.0, 0.3333, 0.3489], ["Si", 0.0025, 0.5016, 0.9998], ["Si", 0.1678, 0.8324, 0.0014], ["Si", 0.011, 0.9997, 0.002], ["Si", 0.1676, 0.3353, 0.0022], ["Si", 0.3411, 0.6657, 0.0004], ["Si", 0.335, 0.1658, 0.0007], ["Si", 0.497, 0.4926, 0.0008], ["Si", 0.6708, 0.8369, 0.0016], ["Si", 0.5024, 0.9979, 0.9992], ["Si", 0.6686, 0.3312, 0.9981], ["Si", 0.8332, 0.6694, 0.0002], ["Si", 0.8367, 0.1667, 0.9995], ["C", 0.1709, 0.666, 0.0134], ["C", 0.3357, 0.9997, 0.0138], ["C", 0.1711, 0.1699, 0.0151], ["C", 0.335, 0.4984, 0.0152], ["C", 0.503, 0.8343, 0.0147], ["C", 0.5027, 0.3305, 0.014], ["C", 0.6638, 0.6645, 0.0139], ["C", 0.8412, 0.0024, 0.0139], ["C", 0.6694, 0.1653, 0.013], ["C", 0.8351, 0.5008, 0.0131], ["C", 0.0017, 0.8309, 0.0154], ["C", 0.0001, 0.3342, 0.0141], ["Si", 0.1672, 0.6664, 0.056], ["Si", 0.3341, 0.0002, 0.0561], ["Si", 0.1676, 0.1674, 0.0568], ["Si", 0.3338, 0.4999, 0.0567], ["Si", 0.5002, 0.8335, 0.0564], ["Si", 0.5006, 0.3326, 0.0561], ["Si", 0.6655, 0.6657, 0.0561], ["Si", 0.8348, 0.0008, 0.0562], ["Si", 0.6671, 0.1664, 0.0556], ["Si", 0.8336, 0.5, 0.0556], ["Si", 1.0, 0.8324, 0.0568], ["Si", 0.9993, 0.3334, 0.0563], ["C", 0.1667, 0.5, 0.0701], ["C", 0.3333, 0.8333, 0.0701], ["C", 0.1667, 1.0, 0.0701], ["C", 0.3333, 0.3333, 0.0701], ["C", 0.5, 0.6667, 0.0701], ["C", 0.5, 0.1667, 0.0701], ["C", 0.6667, 0.5, 0.0701], ["C", 0.8333, 0.8333, 0.0701], ["C", 0.6667, 1.0, 0.0701], ["C", 0.8333, 0.3333, 0.0701], ["C", 0.0, 0.6667, 0.0701], ["C", 0.0, 0.1667, 0.0701], ["Si", 0.1667, 0.5, 0.1124], ["Si", 0.3333, 0.8333, 0.1124], ["Si", 0.1667, 1.0, 0.1124], ["Si", 0.3333, 0.3333, 0.1124], ["Si", 0.5, 0.6667, 0.1124], ["Si", 0.5, 0.1667, 0.1124], ["Si", 0.6667, 0.5, 0.1124], ["Si", 0.8333, 0.8333, 0.1124], ["Si", 0.6667, 1.0, 0.1124], ["Si", 0.8333, 0.3333, 0.1124], ["Si", 0.0, 0.6667, 0.1124], ["Si", 0.0, 0.1667, 0.1124], ["C", 0.1667, 0.6667, 0.1265], ["C", 0.3333, 0.0, 0.1265], ["C", 0.1667, 0.1667, 0.1265], ["C", 0.3333, 0.5, 0.1265], ["C", 0.5, 0.8333, 0.1265], ["C", 0.5, 0.3333, 0.1265], ["C", 0.6667, 0.6667, 0.1265], ["C", 0.8333, 0.0, 0.1265], ["C", 0.6667, 0.1667, 0.1265], ["C", 0.8333, 0.5, 0.1265], ["C", 0.0, 0.8333, 0.1265], ["C", 0.0, 0.3333, 0.1265], ["Si", 0.1667, 0.6667, 0.1686], ["Si", 0.3333, 0.0, 0.1686], ["Si", 0.1667, 0.1667, 0.1686], ["Si", 0.3333, 0.5, 0.1686], ["Si", 0.5, 0.8333, 0.1686], ["Si", 0.5, 0.3333, 0.1686], ["Si", 0.6667, 0.6667, 0.1686], ["Si", 0.8333, 0.0, 0.1686], ["Si", 0.6667, 0.1667, 0.1686], ["Si", 0.8333, 0.5, 0.1686], ["Si", 0.0, 0.8333, 0.1686], ["Si", 0.0, 0.3333, 0.1686], ["C", 1.0, 0.5, 0.1825], ["C", 0.1667, 0.8333, 0.1825], ["C", 0.0, 0.0, 0.1825], ["C", 0.1667, 0.3333, 0.1825], ["C", 0.3333, 0.6667, 0.1825], ["C", 0.3333, 0.1667, 0.1825], ["C", 0.5, 0.5, 0.1825], ["C", 0.6667, 0.8333, 0.1825], ["C", 0.5, 1.0, 0.1825], ["C", 0.6667, 0.3333, 0.1825], ["C", 0.8333, 0.6667, 0.1825], ["C", 0.8333, 0.1667, 0.1825], ["Si", 1.0, 0.5, 0.2248], ["Si", 0.1667, 0.8333, 0.2248], ["Si", 0.0, 0.0, 0.2248], ["Si", 0.1667, 0.3333, 0.2248], ["Si", 0.3333, 0.6667, 0.2248], ["Si", 0.3333, 0.1667, 0.2248], ["Si", 0.5, 0.5, 0.2248], ["Si", 0.6667, 0.8333, 0.2248], ["Si", 0.5, 1.0, 0.2248], ["Si", 0.6667, 0.3333, 0.2248], ["Si", 0.8333, 0.6667, 0.2248], ["Si", 0.8333, 0.1667, 0.2248], ["C", 0.1667, 0.6667, 0.2389], ["C", 0.3333, 0.0, 0.2389], ["C", 0.1667, 0.1667, 0.2389], ["C", 0.3333, 0.5, 0.2389], ["C", 0.5, 0.8333, 0.2389], ["C", 0.5, 0.3333, 0.2389], ["C", 0.6667, 0.6667, 0.2389], ["C", 0.8333, 0.0, 0.2389], ["C", 0.6667, 0.1667, 0.2389], ["C", 0.8333, 0.5, 0.2389], ["C", 0.0, 0.8333, 0.2389], ["C", 0.0, 0.3333, 0.2389], ["H", 0.1667, 0.6667, 0.2627], ["H", 0.3333, 0.0, 0.2627], ["H", 0.1667, 0.1667, 0.2627], ["H", 0.3333, 0.5, 0.2627], ["H", 0.5, 0.8333, 0.2627], ["H", 0.5, 0.3333, 0.2627], ["H", 0.6667, 0.6667, 0.2627], ["H", 0.8333, 0.0, 0.2627], ["H", 0.6667, 0.1667, 0.2627], ["H", 0.8333, 0.5, 0.2627], ["H", 0.0, 0.8333, 0.2627], ["H", 0.0, 0.3333, 0.2627], ["Sm", 0.0789, 0.1606, 0.6743], ["O", 0.0512, 0.2361, 0.7188], ["O", 0.6547, 0.333, 0.6485], ["O", 0.1622, 0.8492, 0.6462], ["O", 0.8269, 0.6821, 0.9644], ["O", 0.2966, 0.1708, 0.9081], ["O", 0.654, 0.8419, 0.6476], ["Sm", 0.044, 0.8642, 0.8106], ["O", 0.6712, 0.3323, 0.9623], ["O", 0.9967, 0.4939, 0.6477], ["O", 0.7085, 0.1313, 0.8021], ["O", 0.3878, 0.4643, 0.9047], ["Sm", 0.0045, 0.5029, 0.8715], ["O", 0.9842, 0.5557, 0.7249], ["Hf", 0.1761, 0.4947, 0.8068], ["O", 0.5268, 0.3639, 0.8212], ["Hf", 0.5436, 0.6955, 0.7374], ["O", 0.8789, 0.7359, 0.7071], ["O", 0.706, 0.909, 0.9018], ["O", 0.5926, 0.6637, 0.6962], ["Hf", 0.9983, 0.3394, 0.9336], ["O", 0.1657, 0.8341, 0.9648], ["O", 0.1531, 0.4928, 0.9052], ["Sm", 0.5581, 0.673, 0.9346], ["O", 0.8487, 0.3276, 0.9051], ["O", 0.4137, 0.2638, 0.7646], ["Sm", 0.554, 0.0054, 0.9171], ["O", 0.2251, 0.5918, 0.8478], ["O", 0.8459, 0.1609, 0.6497], ["Sm", 0.9405, 0.1459, 0.8073], ["O", 0.6826, 0.8543, 0.9654], ["Sm", 0.2581, 0.3348, 0.7448], ["O", 0.9566, 0.3855, 0.8256], ["Sm", 0.2928, 0.7791, 0.7472], ["O", 0.4516, 0.0217, 0.7607], ["O", 0.3311, 0.577, 0.7305], ["Sm", 0.0202, 0.6584, 0.6779], ["O", 0.1588, 0.0272, 0.7011], ["Hf", 0.3026, 0.3181, 0.9367], ["O", 0.83, 0.6629, 0.8294], ["Sm", 0.6626, 0.036, 0.6822], ["O", 0.3472, 0.3447, 0.6984], ["Sm", 0.7303, 0.3437, 0.8132], ["O", 0.4249, 0.7518, 0.9044], ["Hf", 0.1873, 0.9853, 0.933], ["O", 0.9734, 0.7767, 0.7647], ["O", 0.245, 0.8127, 0.701], ["Sm", 0.879, 0.9933, 0.9356], ["O", 0.3555, 0.6603, 0.9644], ["O", 0.3489, 0.4635, 0.7924], ["Hf", 0.5531, 0.2296, 0.7409], ["O", 0.5494, 0.6711, 0.8522], ["O", 0.839, 0.97, 0.6981], ["Sm", 0.9813, 0.9652, 0.7372], ["O", 0.1641, 0.3405, 0.9651], ["O", 0.944, 0.9747, 0.8388], ["O", 0.0699, 0.2133, 0.9153], ["O", 0.478, 0.1528, 0.6993], ["Sm", 0.803, 0.52, 0.9316], ["Hf", 0.3693, 0.5958, 0.8759], ["Sm", 0.5898, 0.5967, 0.808], ["O", 0.7049, 0.1592, 0.7314], ["O", 0.5247, 0.7831, 0.7782], ["O", 0.8366, 0.6661, 0.6477], ["O", 0.6956, 0.6167, 0.9063], ["O", 0.0085, 0.5007, 0.9621], ["O", 0.4813, 0.0001, 0.6495], ["Hf", 0.3152, 0.2412, 0.8075], ["O", 0.6535, 0.4226, 0.7138], ["Hf", 0.7825, 0.7941, 0.6733], ["Hf", 0.6319, 0.9947, 0.7663], ["O", 0.3179, 0.9299, 0.9126], ["O", 0.1838, 0.3604, 0.6472], ["Sm", 0.1379, 0.1282, 0.8709], ["O", 0.3226, 0.1643, 0.9636], ["O", 0.0667, 0.341, 0.7753], ["O", 0.8534, 0.1722, 0.962], ["O", 0.4747, 0.4696, 0.9637], ["Hf", 0.2986, 0.991, 0.6776], ["Hf", 0.5207, 0.3504, 0.6772], ["O", 0.748, 0.3931, 0.7658], ["O", 0.8275, 0.007, 0.7665], ["Sm", 0.79, 0.7795, 0.8714], ["Sm", 0.3536, 0.5482, 0.6765], ["O", 0.6677, 0.631, 0.7594], ["O", 0.5021, 0.9893, 0.963], ["O", 0.1751, 0.6575, 0.788], ["O", 0.9624, 0.9585, 0.6463], ["O", 0.247, 0.0656, 0.833], ["O", 0.0101, 0.6556, 0.904], ["Sm", 0.216, 0.701, 0.9321], ["Sm", 0.9306, 0.3356, 0.7382], ["O", 0.0159, 0.9331, 0.9042], ["O", 0.3343, 0.1715, 0.6491], ["O", 0.1802, 0.2939, 0.8336], ["O", 0.0422, 0.9997, 0.9661], ["O", 0.5483, 0.8756, 0.7242], ["Hf", 0.8262, 0.5949, 0.7414], ["O", 0.1257, 0.1048, 0.7809], ["O", 0.5019, 0.493, 0.6475], ["O", 0.3252, 0.6855, 0.6463]]}, "definitions": "The barrier for holes is the channel's valence edge less the insulator's, and that for electrons is the insulator's conduction edge less the channel's. By our own rule, the glass's valence edge passes over one filled level for every 20 anions, which in oxides usually puts it 0.2 to 0.7 eV under the highest, and with nitrogen can put it further. Its conduction edge passes over up to as many empty levels that are spread over fewer than ten atoms.", "run_times": ["r²SCAN and HSE06 on the channel's crystal in our DFT code (8 atoms): 8 s on 16 vCPUs (Intel Xeon).", "melt, quench and vibrations of the glass with PET-MAD, 6 runs (100 atoms): 1,851 to 1,987 s each on 4 vCPUs (AMD EPYC).", "r²SCAN relaxation of the glass in our DFT code, 6 runs (100 atoms): 214 to 897 s each on 16 vCPUs (Intel Xeon).", "levels of the glass in our DFT code, once with HSE06 and twice with dielectric-dependent PBE0, 6 runs (100 atoms): 527 to 789 s each on 16 vCPUs (Intel Xeon).", "melt and quench of the insulator on the channel with PET-MAD, 10 runs (269 atoms): 707 to 1,552 s each on 16 vCPUs (AMD EPYC, Intel Xeon).", "r²SCAN relaxation of the stack in our DFT code, 10 runs (365 atoms): 234 to 683 s each on 16 vCPUs (AMD EPYC, Intel Xeon)."]}